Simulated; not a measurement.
{"subject": "Diffusion of one Cu adatom on bare WC(0001), ending in W", "series": ["Adatoms on bare WC(0001), ending in W, in which the adatom changes", "Cu adatoms on bare faces of compounds and semiconductors, in which the substrate changes"], "substrate": "The cell has W₄₈C₃₆ and one adatom, in 10.07 × 10.07 Å at 120°, and is 24.0 Å high. The slab was cut from the bulk crystal, with 7 atomic layers, and W outermost on both sides. The lowest 3 are held at the bulk's places. Its lattice constants are r²SCAN+rVV10's. The clean slab was relaxed in each semilocal method, also from one random shake, which found nothing lower by over 0.02 eV.", "method": {"r²SCAN+rVV10": "Plane-wave PAW in the DFT code, with a cutoff of 450 eV (the middle of a smooth one), 3 × 3 k-points centred on Γ, Gaussian smearing of 0.15 eV extrapolated to zero, and a dipole correction. Sites and saddles were run without spin, unless a test of each found a lower magnetic state. Each site and saddle is converged to 0.03 eV/Å on DFT's own forces, and each saddle's DFT curvature along its path is negative or nearly zero, unless a doubt says otherwise. Forces had an SCF tolerance of 1e-6 eV an atom, which is looser than the default. Each energy had the default, and the program's search for lower electronic states.", "rev-vdW-DF2": "Converged in the same way in the same cell, with a cutoff of 420 eV. Its points began at r²SCAN+rVV10's, and it had no search of its own for other sites or paths.", "RPBE": "Converged in the same way in the same cell, with a cutoff of 420 eV. Its points began at r²SCAN+rVV10's, and it had no search of its own for other sites or paths.", "search": "The learned potential PET-MAD-S v1.6.0, corrected to this case's 12 r²SCAN+rVV10 points, proposed the structures. From 6 unlike places it found 2 sites and traced 2 paths between sites. Exchange with the surface's atoms isn't covered. Every energy here is DFT's, but which sites a saddle joins, and the stability of each point in other directions, rest on that corrected potential.", "left_out": "The energies have no zero-point or thermal part, and no spin–orbit coupling. The cell is neutral, and the surface has no defects but those named."}, "known_errors": ["Against 87 measured barriers on flat faces, mostly of metals, r²SCAN+rVV10's median error is 26% (0.08 eV), more often too high than too low, which misses our mark of 20%. Between cases that share an adatom or a substrate and differ by over 0.1 eV, it has the right order in 169 of 186 pairs, with a mean error of 47% of the mean difference. The measurements have errors too, and those of different laboratories sometimes differ severalfold. Only 9 of them aren't on metals (Ge(001), Si(001), TiO2(110), graphene), and there the median error is 31% (0.09 eV), or 26% in PBEsol.", "Against 26 measured adsorption energies of metal atoms, nearly all on metals, r²SCAN+rVV10's median error is 26% (0.53 eV; always guessing the measured median gives 15%), and it binds too strongly in 21. That misses our mark of 10%.", "A harder search from other starts, begun on another potential, was made for 19 random cases of this sort (4 slower ones, on the less symmetric faces above all, had not ended, and may do worse). It changed 1 of 18 barriers by over 0.03 eV (+0.12 eV), and 3 more had a value in only one of the searches. Rearranged structures are only met by chance, and it met one over 0.1 eV below the usual search's lowest in 4 of those cases. In one its lowest site was 0.1 eV (3%) lower.", "Thicker or wider slabs of this sort weren't tried with an adatom."], "meanings": "An adsorption energy is from the clean slab and the free atom, and is negative where the atom binds. A barrier for hopping is the highest saddle on the lowest route that was found from the adatom's lowest site to a copy of it, less that site's energy. A structure counts as rearranged, and not as a site, if an atom of the slab has left its place, or if the adatom lies over 2 Å below where it would touch the slab from above (by covalent radii).", "energies_eV": {"barrier for hopping, in the easiest direction": {"r²SCAN+rVV10": 0.213, "rev-vdW-DF2": 0.195, "RPBE": 0.17}, "adsorption energy": {"r²SCAN+rVV10": -3.822, "rev-vdW-DF2": -3.391, "RPBE": -2.906}}, "agreement_between_methods": ["The barrier for hopping spans 0.043 eV among these 3 methods, or 22% of their mean size.", "The adsorption energy spans 0.916 eV among these 3 methods, or 27% of their mean size.", "They agree on the sign of each energy that more than one of them gives."], "rates_per_second": {"about": "At 25, 100, 250 and 400 °C, for crossing one copy of that saddle from the site that its barrier counts from, by transition-state theory with no tunnelling or recrossing. Every method takes r²SCAN+rVV10's prefactors, which treat the adatom alone, on a held slab, as a quantum harmonic oscillator. The prefactors haven't been checked against measurements, and an error of 0.1 eV in a barrier changes a rate 49-fold at 25 °C and 5.6-fold at 400 °C.", "hopping, in the easiest direction": {"prefactor": "2.3e12, 2.3e12, 2.3e12, 2.3e12 (from vibrations of 2.9, 3.0 and 5.7 THz at the site, and 3.6 and 5.9 THz across the saddle)", "note": "The barrier is under 3 kT from 400 °C in RPBE. The motion is then no longer by separate hops, and the rate is only a scale.", "r²SCAN+rVV10": "5.9e8, 3.1e9, 2.1e10, 6.0e10", "rev-vdW-DF2": "1.2e9, 5.4e9, 3.1e10, 8.1e10", "RPBE": "3.1e9, 1.2e10, 5.4e10, 1.2e11", "fastest_over_slowest": "5.3, 3.8, 2.6, 2.1"}}, "routes_in_r²SCAN+rVV10": {"barrier for hopping, in the easiest direction": "Routes of this height span the whole plane. On the corrected potential one of them has 2 moves, of 1.7 and 1.7 Å, and advances by (2.5, -1.4) Å."}, "sites_and_saddles_in_r²SCAN+rVV10": {"lowest site": {"nearest_neighbours_A": "2 W at 2.55, 1 W at 2.56", "height_over_the_clean_slab's_outermost_atom_A": 1.9, "most_displaced_atom_of_the_slab": "W, by 0.05 Å", "adatom's_Bader_charge_e": -0.23, "adatom's_Hirshfeld_moment_muB": 0.0, "change_in_the_work_function_eV": -0.64, "atoms_around_the_adatom_A": "Cu 0.00 0.00 0.00; W 0.86 1.49 -1.89; W 0.86 -1.49 -1.88; W -1.72 0.00 -1.88; C 0.00 0.00 -3.22; W 3.35 0.00 -1.90; W -1.68 2.91 -1.90; W -1.68 -2.91 -1.90"}, "saddle of the hop": {"energy_over_the_lowest_site_eV": 0.213, "nearest_neighbours_A": "2 W at 2.48", "height_over_the_clean_slab's_outermost_atom_A": 1.97, "most_displaced_atom_of_the_slab": "W, by 0.05 Å", "adatom's_Bader_charge_e": -0.2, "adatom's_Hirshfeld_moment_muB": 0.0, "change_in_the_work_function_eV": -0.64, "adatom's_rough_share_of_the_motion_along_the_path": 0.99, "atoms_around_the_adatom_A": "Cu 0.00 0.00 0.00; W -0.06 1.50 -1.97; W -0.06 -1.51 -1.97; W 2.45 0.00 -1.94; W -2.59 0.00 -1.94; C -0.90 0.00 -3.30; C 1.62 1.46 -3.32; C 1.62 -1.46 -3.32"}, "other site 1": {"energy_over_the_lowest_site_eV": 0.073, "nearest_neighbours_A": "3 W at 2.56", "height_over_the_clean_slab's_outermost_atom_A": 1.91, "most_displaced_atom_of_the_slab": "W, by 0.04 Å", "adatom's_Bader_charge_e": -0.27, "adatom's_Hirshfeld_moment_muB": 0.0, "change_in_the_work_function_eV": -0.57, "atoms_around_the_adatom_A": "Cu 0.00 0.00 0.00; W -0.86 1.48 -1.90; W 1.72 0.00 -1.90; W -0.86 -1.49 -1.90; C 0.84 1.45 -3.25; C -1.68 0.00 -3.25; C 0.84 -1.46 -3.25; W 1.69 2.92 -1.91; W -3.37 0.00 -1.91; W 1.69 -2.92 -1.91"}}, "clean_surface": {"work_function_eV": {"r²SCAN+rVV10": 5.18, "rev-vdW-DF2": 5.11, "RPBE": 4.81}, "top_layer's_d_band_centre_from_the_Fermi_level_eV": {"r²SCAN+rVV10": {"W": 0.45}}}, "free_atom": {"moment_muB": {"r²SCAN+rVV10": 1.0, "rev-vdW-DF2": 1.0, "RPBE": 1.0}}, "run_times": ["r²SCAN+rVV10 relaxation of a clean slab (84 atoms): 477 s on 16 vCPUs (Intel Xeon).", "search for sites and paths on the learned potential PET-MAD-S v1.6.0 (85 atoms): 131 s on 8 vCPUs (AMD EPYC).", "r²SCAN+rVV10 single points that steer the search in the DFT code, 2 runs (85 atoms): 49 to 155 s each on 16 vCPUs (AMD EPYC, Intel Xeon).", "search for sites and paths on the learned potential PET-MAD-S v1.6.0, corrected to the DFT points so far, 2 runs (85 atoms): 195 to 219 s each on 8 vCPUs (AMD EPYC).", "r²SCAN+rVV10 points that settle a minimum, and its search for lower states, in the DFT code, 2 runs (85 atoms): 447 to 1,128 s each on 16 vCPUs (AMD EPYC, Intel Xeon).", "r²SCAN+rVV10 points that settle a saddle, and its search for lower states, in the DFT code (85 atoms): 598 s on 16 vCPUs (Intel Xeon 6975P-C).", "r²SCAN+rVV10 single point of a clean slab, with the search for lower states, in the DFT code (84 atoms): 567 s on 16 vCPUs (AMD EPYC).", "r²SCAN+rVV10 states of a free atom in the DFT code (1 atoms): 31 s on 8 vCPUs (AMD EPYC).", "r²SCAN+rVV10 single points for the adatom's vibrations in the DFT code, 2 runs (85 atoms): 141 to 176 s each on 16 vCPUs (AMD EPYC).", "rev-vdW-DF2 relaxation of a clean slab, 2 runs (84 atoms): 36 to 369 s each on 16 vCPUs (AMD EPYC).", "rev-vdW-DF2 single point of a clean slab, with the search for lower states, in the DFT code (84 atoms): 295 s on 16 vCPUs (AMD EPYC).", "rev-vdW-DF2 states of a free atom in the DFT code (1 atoms): 23 s on 8 vCPUs (AMD EPYC).", "rev-vdW-DF2 points that settle a minimum, and its search for lower states, in the DFT code, 2 runs (85 atoms): 362 to 389 s each on 16 vCPUs (Intel Xeon).", "rev-vdW-DF2 points that settle a saddle, and its search for lower states, in the DFT code (85 atoms): 210 s on 16 vCPUs (AMD EPYC).", "RPBE relaxation of a clean slab, 2 runs (84 atoms): 22 to 275 s each on 16 vCPUs (AMD EPYC).", "RPBE single point of a clean slab, with the search for lower states, in the DFT code (84 atoms): 259 s on 16 vCPUs (AMD EPYC).", "RPBE states of a free atom in the DFT code (1 atoms): 11 s on 8 vCPUs (AMD EPYC).", "RPBE points that settle a minimum, and its search for lower states, in the DFT code, 2 runs (85 atoms): 214 to 432 s each on 16 vCPUs (AMD EPYC, AMD EPYC 9755).", "RPBE points that settle a saddle, and its search for lower states, in the DFT code (85 atoms): 196 s on 16 vCPUs (AMD EPYC)."]}